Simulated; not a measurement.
{"formula": "HfTa2Fe9", "space_group": "R-3m", "property": "Bader charges", "method": {"name": "r²SCAN, with Bader's analysis of the density", "program": "our DFT code", "known_error": "In our tests on over 100 crystals, our DFT code's and VASP's mean charges of an element differed by 0.01 e in the median, and by about 0.3 e at most, in perchlorates, where our DFT code's match a calculation with all the electrons."}, "notes": ["A Bader charge is not an oxidation state: in a salt it's usually smaller, and in an alloy it also counts how the atoms share the space.", "Our own script averages the atoms' charges, and gives any maximum of the density on a bond between two like atoms of a non-metal or metalloid to those atoms.", "Electrons between the atoms, as in an electride, count as an atom's unless the density has a maximum there.", "The values leave out spin–orbit coupling.", "The remaining notes are on the crystal's structure and ground state.", "r²SCAN puts the magnetic metals Cr, Fe and Co too low in energy beside many of their compounds, so one that has been made can seem unstable, most of all where that element is among its competing phases.", "r²SCAN can give a metal moments that are too large, or that the real one lacks, and can choose the wrong order."], "structure": {"cell": {"a": 4.864, "c": 23.532}, "sites": [["Hf", "3a", 0, 0, 0], ["Ta", "6c", 0, 0, 0.1431], ["Fe", "3b", 0, 0, 0.5], ["Fe", "6c", 0, 0, 0.3331], ["Fe", "18h", 0.1654, 0.8346, 0.2483]], "relaxed_in": "r²SCAN", "starting_structure": "a calculated one from the Alexandria database"}, "values": {"mean_charges_e": {"Hf": 1.63, "Ta": 0.9, "Fe": -0.38}, "mean_basin_volumes_Å3": {"Hf": 14.1, "Ta": 15.5, "Fe": 12.9}}, "ground_state": {"method": "r²SCAN", "program": "our DFT code", "energy_above_hull_meV_per_atom": 37, "magnetic_order": "ferrimagnetic"}, "run_times": {"this_property": ["Our DFT code, r²SCAN single point with Bader charges (12 atoms, 500 k-points, spin-polarised): 34 s on 16 vCPUs (AMD EPYC)."]}}